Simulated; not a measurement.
{"formula": "CeYS3", "space_group": "Pnma", "property": "electric field gradients and quadrupole couplings", "method": {"name": "r²SCAN", "program": "dft", "known_error": "In our tests on 74 crystals, none a known magnet or with a U, 83 quadrupole couplings lay typically 10% from the measured ones, but small ones can be far off, and in four salts with nearly degenerate d orbitals Fe's Mössbauer splittings were mostly 1.6 to 3 times too large."}, "notes": ["The gradients are for atoms at rest. Vzz is the tensor's principal value of largest size. A coupling is the size of eQVzz/h, for the isotope's tabulated quadrupole moment Q (Stone, IAEA, INDC(NDS)-0833, 2021). A site's number counts its element's sites in the structure's order.", "Spin–orbit coupling is left out, which can move the gradients at and beside Ce. In our tests it moved some heavy elements' by next to nothing, and Bi's in Bi₂Se₃ by over half.", "The gradients are those of the magnetic state, whose order, uneven filling of the orbitals or slight distortion can give a site a gradient or an asymmetry that the structure's symmetry forbids. Where it makes a site's atoms differ, the largest is given. An NQR line leaves out the hyperfine field of that order, which would split it.", "The remaining notes are on the crystal's structure and ground state.", "r²SCAN leaves the 4f electron of trivalent Ce at the Fermi level, which can make an insulator a metal. A partly filled 4f shell has several states in r²SCAN, and a calculation can end in one that is up to 0.1 eV per atom above the lowest.", "Beside the open 4f shell of trivalent Ce, Eu or Yb, the gap in r²SCAN usually opens at the 4f levels, and was 4 to 8 times too narrow in our tests on five oxides.", "r²SCAN can choose the wrong magnetic order, or give one to a crystal that really has none."], "caution": "Some of these results are doubtful; see the notes after them.", "values": {"sites": {"Ce": {"Vzz_1e21_V_per_m2": null}, "Y": {"Vzz_1e21_V_per_m2": -2.86, "asymmetry": 1.0}, "S1": {"Vzz_1e21_V_per_m2": -3.1, "asymmetry": 0.18, "Vzz_axis": "along b", "isotope": "33S", "quadrupole_coupling_size_MHz": 5.2, "highest_NQR_line_MHz": 2.61}, "S2": {"Vzz_1e21_V_per_m2": 2.53, "asymmetry": 0.7, "Vzz_axis": "along b", "isotope": "33S", "quadrupole_coupling_size_MHz": 4.25, "highest_NQR_line_MHz": 2.29}, "S3": {"Vzz_1e21_V_per_m2": -2.3, "asymmetry": 0.69, "Vzz_axis": "towards a neighbouring Y", "isotope": "33S", "quadrupole_coupling_size_MHz": 3.86, "highest_NQR_line_MHz": 2.08}}}, "structure": {"cell": {"a": 7.431, "b": 4.015, "c": 15.41}, "sites": [["Ce", "4c", 0.1431, 0.25, 0.2008], ["Y", "4c", 0.2693, 0.25, 0.9563], ["S", "4c", 0.0123, 0.25, 0.3954], ["S", "4c", 0.1501, 0.25, 0.7839], ["S", "4c", 0.3731, 0.25, 0.5619]], "relaxed_in": "r²SCAN", "starting_structure": "a calculated one from the Alexandria database"}, "ground_state": {"method": "r²SCAN", "program": "dft", "energy_above_hull_meV_per_atom": 5, "magnetic_order": "ferromagnetic", "kind_of_order_is_decided_in_this_method": false}, "notes_on_the_results": {"notes": ["In 10²¹ V/m², Vzz comes out as −7.89 (asymmetry 0.02) at Ce. That isn't given as a value, since the f shell may be partly filled, and this calculation can't be relied on for which of its orbitals are filled.", "By Löwdin's projections, S1's p orbital along the axis of Vzz holds 1.65 electrons, and the two across it 1.58 each on average; S2's p orbital along the axis of Vzz holds 1.54 electrons, and the two across it 1.59 each on average; S3's p orbital along the axis of Vzz holds 1.63 electrons, and the two across it 1.57 each on average. These counts move charge from anions to cations, so they compare only between sites with like neighbours, and to about 0.03 electron. In our tests an imbalance of under 0.2 electron followed the gradient poorly.", "Where the asymmetry is near 1, Vzz's sign and axis say little.", "The remaining notes are on the crystal's structure and ground state.", "The magnetic order is undecided, since the lowest states are too close to rank with confidence.", "A distortion to a lower symmetry shifts atoms by up to 0.02 Å, which is averaged out in the structure that is given."]}, "run_times": {"this_property": ["r²SCAN single point with electric field gradients, with its SCF unconverged (80 atoms, 70 k-points, spin-polarised): 49 min on 32 vCPUs (Intel Xeon).", "r²SCAN single point with electric field gradients (80 atoms, 70 k-points, spin-polarised): 53 min on 32 vCPUs (Intel Xeon).", "r²SCAN single point (80 atoms, 70 k-points, spin-polarised): 41 min on 32 vCPUs (Intel Xeon).", "Together these used 77 vCPU-hours."]}}